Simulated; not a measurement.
{"formula": "In2Ga4O9", "space_group": "P-3c1", "property": "dielectric response", "method": {"name": "r²SCAN perturbation theory, at 0 K", "program": "dft", "known_error": "In our tests against measurements, in r²SCAN, electronic permittivities of main-group and closed-shell compounds were typically 4% too high (65 crystals), and static ones under 20 were 4% off (85, mostly measured at room temperature)."}, "notes": ["The indices and the reflectance, at normal incidence, hold well below the gap and above the vibrations, and the polarisability is by Clausius and Mossotti's relation. A single permittivity is a mean over directions, and the single index and the reflectance follow from the mean electronic permittivity. The principal indices are listed lowest first, and the birefringence is their spread.", "Tensors have x along a and y in the plane of a and b, and a Born tensor is that of the atom at its site's listed position, with a row for each direction of the field. An element's sites are numbered in the structure's order.", "The listed frequencies are harmonic, at Γ and transverse, with each degenerate set given once. Stability away from Γ wasn't calculated.", "The remaining notes are on the crystal's structure and ground state.", "The gap in r²SCAN is typically 20 to 30% too narrow, by our tests."], "values": {"static_permittivity": 14.6, "electronic_permittivity": 4.2, "ionic_permittivity": 10.4, "refractive_index": 2.05, "principal_refractive_indices": [2.025, 2.061, 2.061], "birefringence": 0.036, "reflectance_below_the_gap": 0.118, "electronic_polarisability_Å3_per_formula_unit": 19.6, "static_permittivity_tensor": [[12.6, 0, 0], [0, 12.6, 0], [0, 0, 18.6]], "electronic_permittivity_tensor": [[4.25, 0, 0], [0, 4.25, 0], [0, 0, 4.1]], "born_charges_e": [{"site": "In", "mean": 3.33, "tensor": [[3.39, -0.05, 0], [0.05, 3.39, 0], [0, 0, 3.2]]}, {"site": "Ga1", "mean": 3.31, "tensor": [[3.32, 0.04, 0], [-0.04, 3.32, 0], [0, 0, 3.28]]}, {"site": "Ga2", "mean": 3.34, "tensor": [[3.34, 0.02, 0], [-0.02, 3.34, 0], [0, 0, 3.35]]}, {"site": "O1", "mean": -2.19, "tensor": [[-2.26, 0, 0], [0, -2.17, 0.43], [0, 0.6, -2.14]]}, {"site": "O2", "mean": -2.23, "tensor": [[-2.23, -0.14, 0.35], [-0.17, -2.25, -0.15], [0.45, -0.2, -2.2]]}], "infrared_active_frequencies_cm-1": [79, 130, 149, 193, 225, 238, 255, 300, 302, 315, 342, 407, 425, 446, 450, 517, 535, 571, 602, 605, 658], "permittivity_that_each_adds": [0.01, 0.0, 0.25, 0.0, 3.13, 0.02, 0.13, 1.36, 1.89, 0.0, 0.85, 0.46, 0.17, 1.69, 0.0, 0.35, 0.05, 0.04, 0.0, 0.0, 0.0], "other_optical_frequencies_cm-1": [76, 131, 143, 145, 147, 152, 166, 195, 204, 208, 246, 266, 269, 274, 293, 298, 315, 352, 393, 399, 416, 421, 425, 444, 450, 528, 535, 556, 566, 572, 610, 647, 653, 654, 659, 677, 678], "highest_polar_longitudinal_frequency_cm-1": 665}, "structure": {"cell": {"a": 5.158, "c": 13.838}, "sites": [["In", "4c", 0, 0, 0.1397], ["Ga", "4d", "1/3", "2/3", 0.019], ["Ga", "4d", "1/3", "2/3", 0.3108], ["O", "6f", 0.6785, 0, 0.25], ["O", "12g", 0.0295, 0.3876, 0.419]], "relaxed_in": "r²SCAN", "starting_structure": "a calculated one from the Alexandria database"}, "ground_state": {"method": "r²SCAN", "program": "dft", "energy_above_hull_meV_per_atom": 51, "magnetic_order": "none"}, "notes_on_the_results": {"notes": ["Of the 10.4 that the ions add to the mean permittivity, 3.13 comes from the vibration at 225 cm⁻¹ (kinetic energy 51% O and 43% Ga), 1.89 from that at 302 cm⁻¹ (75% O and 25% Ga) and 1.69 from that at 446 cm⁻¹ (91% O). The lowest vibration that adds 0.1 or more is at 149 cm⁻¹ (81% Ga and 16% O), and adds 0.25. The polar vibrations' mean frequency, weighted by what each adds and taken over inverse squares, is 280 cm⁻¹.", "The lowest optical vibration's kinetic energy is 43% Ga, 39% In and 18% O, and the highest one's 96% O.", "The structure's symmetry forbids piezoelectricity."]}, "run_times": {"this_property": ["r²SCAN DFPT Γ-point phonons, permittivity and Born charges with their ground state (30 atoms, 54 k-points, further k-points of its own for the field's response): 84 s on 16 vCPUs (AMD EPYC)."]}}